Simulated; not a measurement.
{"formula": "CrCoIr2", "space_group": "Cmcm", "property": "orbital make-up of the electronic states", "method": {"name": "r²SCAN, with Löwdin's projections of the states", "program": "our DFT code", "known_error": "In our tests on 61 crystals, our DFT code and VASP agreed within 0.05 eV on a centre and 1 point on a share nine times in ten, but another choice of orbitals often changes a share by 10 to 60% of itself, and typically moves a centre by 0.1 eV, or by 0.3 for an early metal's d and 0.7 for a metal's p."}, "notes": ["Our DFT code projects the states on free atoms' orbitals, made orthogonal by Löwdin's method, and our own script averages over energy, so counts and shares are approximate.", "A shell's centre is the mean energy of the middle 80% of its filled states, over all its element's atoms, and its marks are the means around their 10% and 90% points. Its count includes its share of the bonds, so a formally empty shell has one too.", "Energies are from the Fermi level, and states are counted down to −12 eV, or −17 for Cr 3d. A shell may have gaps between its marks, so its centre is a mean and needn't be a level. Weight in a distant band can pull a mark far out, and the centre too.", "Densities of states are of both spins, and are converged to about 5%, except beside narrow peaks and in dips. Those at the Fermi level are averaged over about 0.1 eV, so beside a steep edge they take in its tail.", "The rest of the states lies in shells that aren't named, such as most elements' outer s, or in no orbital, as between the atoms. Most metals' empty p shells aren't projected on, so their neighbours' counts and shares take in part of that weight.", "These states are calculated without spin–orbit coupling, which would split Ir 5d.", "The remaining notes are on the crystal's structure and ground state.", "r²SCAN puts the magnetic metals Cr, Fe and Co too low in energy beside many of their compounds, so one that has been made can seem unstable, most of all where that element is among its competing phases.", "r²SCAN can give a metal moments that are too large, or that the real one lacks, and can choose the wrong order."], "structure": {"cell": {"a": 5.457, "b": 9.062, "c": 4.238}, "sites": [["Cr", "4c", 0, 0.1609, 0.25], ["Co", "4c", 0, 0.6651, 0.25], ["Ir", "8g", 0.2455, 0.4087, 0.25]], "relaxed_in": "r²SCAN", "starting_structure": "a calculated one from the Open Quantum Materials Database"}, "values": {"filled_shells": {"Cr 3d": {"electrons_per_atom": 5.0, "centre_eV": -2.63, "lower_mark_eV": -5.6, "upper_mark_eV": -0.7}, "Co 3d": {"electrons_per_atom": 7.6, "centre_eV": -3.03, "lower_mark_eV": -5.3, "upper_mark_eV": -0.9}, "Ir 5d": {"electrons_per_atom": 8.0, "centre_eV": -3.71, "lower_mark_eV": -6.1, "upper_mark_eV": -1.1}}, "states_at_the_fermi_level_per_eV_per_atom": 0.63, "mean_states_per_eV_per_atom_in_ranges_from_the_fermi_level": {"−1.5 to 0 eV": 0.96, "−0.3 to 0 eV": 0.64, "0 to 0.3 eV": 0.68, "0 to 1.5 eV": 1.04}, "shares_at_the_fermi_level_percent": {"Ir 5d": 42, "Co 3d": 25, "Cr 3d": 23, "the rest": 10}, "states_at_the_fermi_level_per_eV_per_atom_of_its_element": {"Cr 3d": 0.59, "Co 3d": 0.63, "Ir 5d": 0.53}}, "ground_state": {"method": "r²SCAN", "program": "our DFT code", "energy_above_hull_meV_per_atom": 49, "magnetic_order": "ferrimagnetic"}, "notes_on_the_results": {"notes": ["Within 1.5 eV of the Fermi level the density of states, per eV and atom and averaged over about 0.1 eV, is highest (1.54) at +0.90 eV. Within 1.5 eV of the Fermi level it is lowest (0.62) at −0.10 eV."]}, "run_times": {"this_property": ["Our DFT code, r²SCAN single point with density of states (8 atoms, 576 k-points, 3,136-point k-mesh for the density of states, spin-polarised): 76 s on 16 vCPUs (AMD EPYC)."]}}